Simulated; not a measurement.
{"formula": "BiTeSe4", "space_group": "P2/m", "property": "electric field gradients and quadrupole couplings", "method": {"name": "r²SCAN+rVV10", "program": "dft", "known_error": "In our tests on 74 crystals, 83 quadrupole couplings of various elements lay typically 10% from the measured ones, and within 25% four times in five, though small ones can be far off."}, "notes": ["The gradients are for atoms at rest. Vzz is the tensor's principal value of largest size. A coupling is the size of eQVzz/h, for the isotope's tabulated quadrupole moment Q (Stone, IAEA, INDC(NDS)-0833, 2021, and for Bi arXiv:2503.19488). A site's number counts its element's sites in the structure's order. The gradients are calculated with harder PAW data than usual, which can change the gradients at elements other than Bi by about a tenth.", "Spin–orbit coupling is left out, which can move the gradients at and beside Bi and Te. In our tests it moved some heavy elements' by next to nothing, and Bi's in Bi₂Se₃ by over half."], "caution": "Some of these results are doubtful; see the notes after them.", "values": {"sites": {"Bi": {"Vzz_1e21_V_per_m2": 6.64, "asymmetry": 0.85, "Vzz_axis": "at 73° to its shortest bond (to Se)", "isotope": "209Bi", "quadrupole_coupling_size_MHz": 67.8, "highest_NQR_line_MHz": 10.6}, "Te": {"Vzz_1e21_V_per_m2": -3.6, "asymmetry": 0.76}, "Se1": {"Vzz_1e21_V_per_m2": -12.2, "asymmetry": 0.04}, "Se2": {"Vzz_1e21_V_per_m2": 10.2, "asymmetry": 0.98}}}, "structure": {"cell": {"a": 6.545, "b": 3.935, "c": 6.879, "beta": 110.63}, "sites": [["Bi", "1a", 0, 0, 0], ["Te", "1f", 0, 0.5, 0.5], ["Se", "2m", 0.2764, 0, 0.749], ["Se", "2n", 0.2802, 0.5, 0.2722]], "relaxed_in": "r²SCAN+rVV10", "starting_structure": "a calculated one from the Alexandria database"}, "ground_state": {"method": "r²SCAN+rVV10", "program": "dft", "energy_above_hull_meV_per_atom": 96, "magnetic_order": "none"}, "notes_on_the_results": {"notes": ["By Löwdin's projections, Bi's p orbital along the axis of Vzz holds 0.79 electrons, and the two across it 0.81 each on average. These counts move charge from anions to cations, so they compare only between sites with like neighbours, and to about 0.03 electron. In our tests an imbalance of under 0.2 electron followed the gradient poorly.", "At Te, Se1 and Se2, a coarser mesh of k-points may change the gradient by up to a quarter, or by 0.04 × 10²¹ V/m² where it is small.", "Where the asymmetry is near 1, Vzz's sign and axis say little."]}, "run_times": {"this_property": ["r²SCAN+rVV10 single point with electric field gradients, 2 runs (6 atoms, 800 eV cutoff): 41 s (1,120 k-points) and 67 s (2,420 k-points) on 16 vCPUs (AMD EPYC).", "r²SCAN+rVV10 single point (6 atoms, 560 k-points): 14 s on 16 vCPUs (AMD EPYC).", "Together these used 33 vCPU-minutes."]}}